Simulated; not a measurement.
{"material": "amorphous Sc₀.₉Ti₀.₁O₁.₅₅ on GaN", "family": "amorphous insulators on GaN and silicon carbide", "design": {"channel": "GaN", "host": "Sc", "guest": "Ti", "share": 0.1, "nitrogen": 0}, "what": "band alignment of amorphous Sc₀.₉Ti₀.₁O₁.₅₅ on GaN(0001)", "method": "The line-up is the mean of 10 stacks in r²SCAN, and the insulator's edges are the median of 5 vibrating cells in dielectric-dependent PBE0. All were quenched with the learned potential PET-MAD. The channel's edges are HSE06's, with spin–orbit coupling. The code is our DFT code, but for the channel's lattice and spin–orbit shift and the permittivity, which are VASP's. The interfaces are abrupt, with no interlayer. A stack has a gap if r²SCAN gives it over 0.3 eV at its one k-point. The others are averaged in, and the barriers are unsound if they are the majority. VASP is version 6.6.1, in our patched build r9 for the channel, and our patched build r10 for the permittivity. Stacks and cells of the glass are tested by their structures, with limits of our own, and those that fail are left out of the means. A stack fails if no chain of bonds leads through its insulator, if it holds a molecule of N₂, or if it partly crystallised. A cell of the glass fails for either of the last two reasons, and also counts as partly crystallised if neighbouring cations' bond-order vectors q₆ overlap by over 0.5 on average. One with a bond between two anions is also run in r²SCAN on 2×2×2 k-points, and fails unless it has a gap of at least 0.5 eV there. Any that fail several tests are counted under only one. The method's own check against measurements was made without these tests. In 2 of the 5 cells of the glass that count, the conduction edge passes over a different number of empty levels in the snapshot than at rest, so its shift with the vibrations is partly a change of level. PET-MAD gives forces in two ways, as the gradient of its energy and by a quicker direct prediction, which needn't agree with it. The glass alone was quenched with the gradient. The stacks, and the glasses in the method's own check against measurements, were quenched with the direct forces. On average, the middles of the stacks' films are 83% as dense as the glass. The optical permittivity is from r²SCAN in VASP.", "check_against_measurements": {"summary": "Barriers for holes were compared with 18 photoemission values from three groups, mostly of simple oxides on GaN. A change of insulator within one group's values was 0.63 eV off, against 1.03 eV for predicting no change, but among the metal oxides alone it was hardly better than predicting no change. Barriers for electrons failed the same check (1.6 eV off, no better than no change), and oxynitrides, the interface's own dipole and the other properties are unchecked.", "properties": {"barrier for holes": {"bar": "missed, with an error in a change of 0.63 eV, where 0.5 was allowed and predicting no change gives 1.03", "least_change_taken_as_resolved": "0.65 eV"}}, "failed": {"barrier for electrons": "an error in a change of 1.63 eV, against a bar of 0.50 and 1.60 for predicting no change"}}, "known_limit": "Against 12 measured cases on GaN and SiC, ten of this method's conduction edges were within about 0.8 eV, as often high as low. MgO's was about 3 eV too low, and that of an oxide of Al and Ti 1.5 eV too high. So a change in the barrier for electrons between insulators was no better than predicting none.", "caveats": ["By our own rule, a cell is partly crystallised if its cations' strongest Bragg peak is over half a perfect crystal's. Glassy ones have 0.15 to 0.4 of it, and some lie between.", "The hybrid's gaps of these glasses can miss those of real films by about 2 eV either way. Silica's is 9.9 eV against a measured 8.9 (Afanas'ev and Stesmans, 2000), and MgO's barriers on GaN are 2.3 eV for holes and 0.1 for electrons, against a measured 1.2 and 2.8 (Supardan and colleagues, 2019)."], "percent_of_stacks_with_a_gap": 100.0, "channel_gap_ev": 3.154, "values": {"electron_barrier_ev": 1.472, "hole_barrier_ev": 0.943, "insulator_gap_ev": 5.569, "density_g_cm3": 3.696, "optical_permittivity": 4.26}, "standard_errors_of_sampling": {"electron_barrier_ev": 0.124, "hole_barrier_ev": 0.062, "insulator_gap_ev": 0.129, "density_g_cm3": 0.016, "optical_permittivity": 0.025}, "tests_of_the_structures": {"stacks": {"calculated": 10, "passed": 10}, "cells_of_the_glass": {"calculated": 6, "passed": 5, "partly_crystallised": 1}}, "definitions": "The barrier for holes is the channel's valence edge less the insulator's, and that for electrons is the insulator's conduction edge less the channel's. By our own rule, the glass's valence edge passes over one filled level for every 20 anions, which in oxides usually puts it 0.2 to 0.7 eV under the highest, and with nitrogen can put it further. Its conduction edge passes over up to as many empty levels that are spread over fewer than ten atoms.", "run_times": ["r²SCAN and HSE06 on the channel's crystal in our DFT code (4 atoms): 11 s on 16 vCPUs (Intel Xeon).", "melt and quench of the insulator on the channel with PET-MAD, 10 runs (289 atoms): 601 to 1,512 s each on 16 vCPUs (AMD EPYC, Intel Xeon).", "r²SCAN relaxation of the stack in our DFT code, 10 runs (379 atoms): 376 to 1,057 s each on 16 vCPUs (AMD EPYC, Intel Xeon).", "melt, quench and vibrations of the glass with PET-MAD, on its energy's gradient, 6 runs (107 atoms): 2,995 to 6,033 s each on 4 vCPUs (AMD EPYC).", "r²SCAN relaxation of the glass in our DFT code, 6 runs (107 atoms): 121 to 262 s each on 16 vCPUs (AMD EPYC, Intel Xeon).", "levels of the glass in our DFT code, once with HSE06 and twice with dielectric-dependent PBE0, 6 runs (107 atoms): 258 to 455 s each on 16 vCPUs (AMD EPYC, Intel Xeon)."]}